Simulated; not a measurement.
{"formula": "ZrO2", "space_group": "P2_1/c", "property": "a dopant's or impurity's charge states, levels and formation energy", "of": {"defect": "V on Zr's site"}, "series": ["Guests on Zr's site in ZrO2 (P2_1/c)", "V on Zr's site in different crystals"], "results": {"r²SCAN": {"method": {"name": "r²SCAN supercell at one k-point, searched from several starting structures in PBEsol, corrected for its size, and set against HSE06's band edges, with the energies of the states that are stable or nearly so from a larger supercell of 144 atoms", "program": "VASP 6.6.1 for the supercells and the alignment of the band edges, and our DFT code for the host's permittivities, gap in HSE06 and competing phases, with our own scripts for the search, the relaxations and the size correction", "known_error": "As it's run here, against 45 measured levels of 3d metals on a site (19 in Si or Ge), this method was 0.21 eV off on average, or 17% of the gap (101% at worst), and mostly too high, where guessing mid-gap is 24% off. Any that it didn't find in the gap (8) count as at its edge. That missed our pass mark, since it often mistook the change from one guest to another. As it's run here, 30 levels of 3d metals were 0.19 eV from measured ones on average, or 22% of their mean depth, and mostly too high. Any that it didn't find in the gap (1) count as at its edge. The tests of the method as it's run here weren't blind: the calculation, and our rules for which values count, were refined after results on those cases had been seen, though nothing was fitted to them. With earlier builds and no larger supercell, a blind test passed our mark on 28 levels of Ti to Cu, nearly all in tetrahedral semiconductors, whose depths were 0.18 eV from measured ones on average (21% of the mean depth), though both in gaps of over 3.5 eV were 0.8 eV too high. Formation energies were checked only for 8 interstitial 3d metals in Si, and were 0.43 eV (16%) from measured ones on average, and mostly too low.", "formation_energies": "They are VASP's, all lowered by 0.13 eV, which is our DFT code's difference from it on single points at a charge of 0, each with its own elements. That is because VASP's PAW files here are lighter."}, "values": {"host_band_gap_in_HSE06_eV": 5.21, "stable_charges": [1, 0, -1, -2], "transition_levels": [{"charges": "+1/0", "above_valence_band_eV": 2.13, "below_conduction_band_eV": 3.07}, {"charges": "0/-1", "above_valence_band_eV": 2.75, "below_conduction_band_eV": 2.45}, {"charges": "-1/-2", "above_valence_band_eV": 4.5, "below_conduction_band_eV": 0.7}], "formation_energy_with_fermi_level_at_valence_band_top_eV": {"+1": -1.16, "0": 0.97, "-1": 3.73, "-2": 8.23}, "formation_energy_with_fermi_level_in_mid_gap_eV": 0.97, "growth_for_these_energies": {"favours_the_defect": "most", "chemical_potentials_from_elements_at_0_K_eV": {"V": -3.58, "Zr": -6.88}, "in_equilibrium_with": ["solid VO₂ (structure from our own calculations)"]}, "unpaired_electrons": {"+1": 0, "0": 1, "-1": 2, "-2": 3}}, "bader_charges": {"method": "Bader's partition of r²SCAN's density in our DFT code, on VASP's structures and spins, in units of e. They are usually much smaller than formal charges.", "by_the_cell's_charge": {"+1": {"guest": 2.34, "atom_that_it_replaces": 2.69, "nearest_neighbours": [{"element": "O", "count": 5, "mean_charge": -1.18, "in_the_perfect_crystal": -1.34}]}, "0": {"guest": 2.18, "atom_that_it_replaces": 2.69, "nearest_neighbours": [{"element": "O", "count": 5, "mean_charge": -1.26, "in_the_perfect_crystal": -1.34}]}, "−1": {"guest": 1.95, "atom_that_it_replaces": 2.69, "nearest_neighbours": [{"element": "O", "count": 7, "mean_charge": -1.32, "in_the_perfect_crystal": -1.35}]}, "−2": {"guest": 1.59, "atom_that_it_replaces": 2.69, "nearest_neighbours": [{"element": "O", "count": 6, "mean_charge": -1.34, "in_the_perfect_crystal": -1.34}]}}}, "second_code": {"method": "Our DFT code repeated the stable states in r²SCAN as single points on VASP's structures and spins, with its own PAW files and its own energies of the elements. It then searched each for a lower electronic state, with the spin free and the atoms held. The structures, the band edges, any change in a larger supercell and any hydrogen-like estimate are taken from the first calculation, so those aren't checked.", "levels_above_valence_band": {"(+1/0)": {"VASP_eV": 2.13, "dft_eV": 2.17, "difference_as_percent_of_the_gap": 0.7}, "(0/−1)": {"VASP_eV": 2.75, "dft_eV": 2.79, "difference_as_percent_of_the_gap": 0.7}, "(−1/−2)": {"VASP_eV": 4.5, "dft_eV": 4.51, "difference_as_percent_of_the_gap": 0.1}}, "formation_energy_from_the_elements_in_mid_gap": {"VASP_eV": 4.4, "dft_eV": 4.28, "difference_as_percent": -2.9}, "search_by_charge": {"+1": "It found no state more than 0.05 eV lower.", "0": "It found no state more than 0.05 eV lower.", "−1": "It found no state more than 0.05 eV lower.", "−2": "It found no state more than 0.05 eV lower."}}, "g0w0": {"method": "Our DFT code ran G₀W₀ from r²SCAN, without spin–orbit coupling, on the host's own cell, with a k-mesh of 3×3×3, and on the defect's closed shells, with the supercell's 72 sites and one k-point. A closed shell's quasiparticle gives the level with the atoms held, and our own code corrects that for the cell's size, taking its charge as a point. VASP's energy of the relaxation that follows is added where an electron leaves, and subtracted where one arrives. A level that takes several electrons at once is the mean of its steps. These levels weren't converged in the cell's size or checked against measurements, and a d or f level can depend strongly on the functional from which G₀W₀ starts.", "host's_gap_eV": 5.5, "levels": {"(+1/0)": {"r²SCAN's_level_as_percent_of_HSE06's_gap": 41, "G₀W₀'s_level_above_its_valence_band_eV": 2.01, "as_percent_of_its_gap": 37, "steps": [{"from_charge": 1, "to_charge": 0, "G₀W₀'s_level_with_the_atoms_held_eV": 2.89, "r²SCAN's_relaxation_energy_eV": 0.85, "change_in_a_larger_supercell_eV": -0.03}]}}}}, "HSE06": {"method": {"name": "HSE06 supercell at one k-point, with the atoms relaxed from where r²SCAN left them after a search in PBEsol, and also from where the other hybrid did, and corrected for its size, with r²SCAN's changes of energy in a larger supercell of 144 atoms", "program": "Our DFT code, after the semilocal runs in VASP 6.6.1, with our own scripts for the search, the relaxations and the size correction", "known_error": "As it's run here, against 45 measured levels of 3d metals on a site (19 in Si or Ge), this method was 0.18 eV off on average, or 16% of the gap (101% at worst), where guessing mid-gap is 24% off. Any that it didn't find in the gap (7) count as at its edge. That missed our pass mark, since it often mistook the change from one guest to another. As it's run here, 30 levels of 3d metals were 0.18 eV from measured ones on average, or 21% of their mean depth. Any that it didn't find in the gap (5) count as at its edge. The tests of the method as it's run here weren't blind: the calculation, and our rules for which values count, were refined after results on those cases had been seen, though nothing was fitted to them."}, "values": {"host_band_gap_eV": 5.29, "stable_charges": [1, 0, -1, -2], "transition_levels": [{"charges": "+1/0", "above_valence_band_eV": 1.85, "below_conduction_band_eV": 3.43}, {"charges": "0/-1", "above_valence_band_eV": 2.47, "below_conduction_band_eV": 2.82}, {"charges": "-1/-2", "above_valence_band_eV": 4.52, "below_conduction_band_eV": 0.77}]}}, "DD-RSH-CAM": {"method": {"name": "DD-RSH-CAM supercell at one k-point, with the atoms relaxed from where r²SCAN left them after a search in PBEsol, and also from where the other hybrid did, and corrected for its size, with r²SCAN's changes of energy in a larger supercell of 144 atoms", "program": "Our DFT code, after the semilocal runs in VASP 6.6.1, with our own scripts for the search, the relaxations and the size correction", "known_error": "As it's run here, against 42 measured levels of 3d metals on a site (19 in Si or Ge), this method was 0.23 eV off on average, or 19% of the gap (89% at worst), where guessing mid-gap is 24% off. Any that it didn't find in the gap (7) count as at its edge. That missed our pass mark, since it often mistook the change from one guest to another. It gave no value for 3 more. As it's run here, 27 levels of 3d metals were 0.44 eV from measured ones on average, or 51% of their mean depth. We count that as a miss. Any that it didn't find in the gap (7) count as at its edge. It gave no value for 3 more, which may be the harder ones. The tests of the method as it's run here weren't blind: the calculation, and our rules for which values count, were refined after results on those cases had been seen, though nothing was fitted to them."}, "values": {"host_band_gap_eV": 6.33, "stable_charges": [1, 0, -1, -2], "transition_levels": [{"charges": "+1/0", "above_valence_band_eV": 1.93, "below_conduction_band_eV": 4.39}, {"charges": "0/-1", "above_valence_band_eV": 2.62, "below_conduction_band_eV": 3.7}, {"charges": "-1/-2", "above_valence_band_eV": 5.07, "below_conduction_band_eV": 1.25}], "capture_of_a_carrier": {"charge_before": 0, "captures": "electron", "zero_phonon_line_eV": 3.7, "relaxation_energy_eV": 1.67, "mean_phonon_energy_meV": 77, "huang_rhys_factor": 21.7, "classical_barrier_to_nonradiative_capture_eV": 0.62, "emission_peak_if_radiative_eV": 2.03, "emission_width_at_300_K_eV": 0.89}}}}, "formation_energy_from_the_elements_in_mid_gap": {"about": "The guest comes from its element at 0 K, and any atom that it replaces returns to its own, so no compound limits their chemical potentials. The Fermi level is in the middle of HSE06's gap, and each method has its own lowest charge there. The elements have r²SCAN's structures and magnetic orders in each method, but for weak moments and moves worth under 0.05 eV, and any change that r²SCAN found in a larger supercell is added in each. Unless it's noted otherwise, the r²SCAN and rev-vdW-DF2 values are VASP's, shifted by our DFT code's difference from it on single points in r²SCAN. The HSE06 value comes from the same code and supercells as its levels, with no dispersion forces. The rev-vdW-DF2 value comes from single points in VASP on r²SCAN's structures and spins, at each charge within 0.5 eV of the lowest in r²SCAN. HSE06's and rev-vdW-DF2's formation energies haven't been checked against measurements. The charge in mid-gap is 0 in r²SCAN, −1 in HSE06, 0 in rev-vdW-DF2. HSE06's value rests on elemental V and Zr, and a hybrid is poorly suited to a metal with partly filled d bands.", "r²SCAN": {"program": "VASP, shifted towards our DFT code", "charge": 0, "energy_eV": 4.28}, "HSE06": {"program": "our DFT code", "charge": -1, "energy_eV": 3.77, "by_charge_with_fermi_level_at_valence_band_top_eV": {"+1": 2.1, "0": 3.95, "−1": 6.42, "−2": 10.93}}, "rev-vdW-DF2": {"program": "VASP, shifted towards our DFT code", "charge": 0, "energy_eV": 4.31}, "agreement": {"on_the_sign": "they agree", "spread_eV": 0.54, "spread_as_percent_of_the_mean_size": 13}}, "explaining_quantities": {"about": "These are for the first supercell, and the charges that came out stable, except those whose energy is only an estimate. Each functional relaxes from the last one's structure, and stops once it's predicted to gain under 8 meV more (16 in r²SCAN, after its first step), so distances may be a few hundredths of an Å off its own minimum, or still the last one's. One k-point can split bonds that should be equal, by as much as 6% for a soft centre in a narrow gap, and so a splitting of that size doesn't show a real distortion. A guest's move off its site may be false too. Orbitals are Kohn–Sham ones at the supercell's one k-point, which misses the band edges, and count from that functional's own valence-band top with no correction for the cell's charge, so they aren't transition levels. The nearest atoms needn't all be bonded.", "host_band_edges_on_r²SCAN's_structure_with_the_mean_potentials_aligned": {"r²SCAN": {"valence_band_top_eV": 0.0, "conduction_band_bottom_eV": 4.15}, "HSE06": {"valence_band_top_eV": -0.7, "conduction_band_bottom_eV": 4.51}}, "host_static_permittivity_in_r²SCAN_principal_values": [16.5, 21.0, 22.8], "r²SCAN": {"moments_and_shares": "within VASP's atomic spheres", "nearest_atoms_of_the_replaced_atom_Å": {"O": [2.06, 2.07, 2.15, 2.16, 2.17, 2.26, 2.26]}, "by_charge": {"+1": {"no_atom_moved_in_this_functional": true, "nearest_atoms_Å": {"O": [1.75, 1.8, 1.97, 1.98, 2.06, 2.38, 2.49]}, "guest_off_its_site_Å": 0.16, "largest_move_of_a_host_atom_Å": 0.28, "the_cell's_moment_μB": 0, "highest_filled_orbital": {"eV": -0.06, "percent_on_the_guest": 0}, "lowest_empty_orbital": {"eV": 1.89, "percent_on_the_guest": 80}}, "0": {"no_atom_moved_in_this_functional": true, "nearest_atoms_Å": {"O": [1.84, 1.91, 1.98, 2.08, 2.17, 2.3, 2.36]}, "guest_off_its_site_Å": 0.13, "largest_move_of_a_host_atom_Å": 0.13, "the_cell's_moment_μB": 1, "moment_on_the_guest_μB": 1.02, "highest_filled_orbital": {"eV": 1.33, "percent_on_the_guest": 80}, "lowest_empty_orbital": {"eV": 2.26, "percent_on_the_guest": 79}}, "-1": {"no_atom_moved_in_this_functional": true, "nearest_atoms_Å": {"O": [2.01, 2.04, 2.04, 2.15, 2.19, 2.23, 2.29]}, "guest_off_its_site_Å": 0.06, "largest_move_of_a_host_atom_Å": 0.08, "the_cell's_moment_μB": 2, "moment_on_the_guest_μB": 1.83, "highest_filled_orbital": {"eV": 1.96, "percent_on_the_guest": 83}, "lowest_empty_orbital": {"eV": 3.7, "percent_on_the_guest": 83}}, "-2": {"nearest_atoms_Å": {"O": [2.01, 2.06, 2.12, 2.18, 2.25, 2.3, 2.72]}, "guest_off_its_site_Å": 0.23, "largest_move_of_a_host_atom_Å": 0.24, "the_cell's_moment_μB": 3, "moment_on_the_guest_μB": 2.52, "highest_filled_orbital": {"eV": 3.6, "percent_on_the_guest": 86}, "lowest_empty_orbital": {"eV": 4.35, "percent_on_the_guest": 0}}}}, "HSE06": {"moments_and_shares": "Hirshfeld's and Voronoi's, in our DFT code", "nearest_atoms_of_the_replaced_atom_Å": {"O": [2.06, 2.06, 2.15, 2.15, 2.17, 2.26, 2.27]}, "by_charge": {"+1": {"nearest_atoms_Å": {"O": [1.69, 1.75, 1.88, 1.93, 2.03, 2.51, 2.81]}, "guest_off_its_site_Å": 0.23, "largest_move_of_a_host_atom_Å": 0.45, "the_cell's_moment_μB": 0, "highest_filled_orbital": {"eV": -0.06, "percent_on_the_guest": 0}, "lowest_empty_orbital": {"eV": 3.49, "percent_on_the_guest": 72}}, "0": {"nearest_atoms_Å": {"O": [1.81, 1.88, 1.94, 2.06, 2.18, 2.35, 2.41]}, "guest_off_its_site_Å": 0.17, "largest_move_of_a_host_atom_Å": 0.15, "the_cell's_moment_μB": 1, "moment_on_the_guest_μB": 0.97, "highest_filled_orbital": {"eV": 0.56, "percent_on_the_guest": 58}, "lowest_empty_orbital": {"eV": 3.8, "percent_on_the_guest": 71}}, "-1": {"nearest_atoms_Å": {"O": [2.02, 2.04, 2.05, 2.14, 2.19, 2.24, 2.31]}, "guest_off_its_site_Å": 0.07, "largest_move_of_a_host_atom_Å": 0.07, "the_cell's_moment_μB": 2, "moment_on_the_guest_μB": 1.83, "highest_filled_orbital": {"eV": 1.19, "percent_on_the_guest": 68}, "lowest_empty_orbital": {"eV": 5.19, "percent_on_the_guest": 72}}, "-2": {"nearest_atoms_Å": {"O": [2.05, 2.09, 2.17, 2.21, 2.26, 2.31, 2.72]}, "guest_off_its_site_Å": 0.22, "largest_move_of_a_host_atom_Å": 0.25, "the_cell's_moment_μB": 3, "moment_on_the_guest_μB": 2.62, "highest_filled_orbital": {"eV": 3.36, "percent_on_the_guest": 81}, "lowest_empty_orbital": {"eV": 5.5, "percent_on_the_guest": 0}}}}, "DD-RSH-CAM": {"moments_and_shares": "Hirshfeld's and Voronoi's, in our DFT code", "nearest_atoms_of_the_replaced_atom_Å": {"O": [2.05, 2.07, 2.14, 2.14, 2.16, 2.27, 2.29]}, "by_charge": {"+1": {"nearest_atoms_Å": {"O": [1.67, 1.75, 1.82, 1.91, 1.98, 2.55, 2.86]}, "guest_off_its_site_Å": 0.24, "largest_move_of_a_host_atom_Å": 0.54, "the_cell's_moment_μB": 0, "highest_filled_orbital": {"eV": -0.07, "percent_on_the_guest": 0}, "lowest_empty_orbital": {"eV": 4.91, "percent_on_the_guest": 70}}, "0": {"nearest_atoms_Å": {"O": [1.72, 1.87, 1.88, 2.08, 2.21, 2.5, 2.69]}, "guest_off_its_site_Å": 0.27, "largest_move_of_a_host_atom_Å": 0.25, "the_cell's_moment_μB": 1, "moment_on_the_guest_μB": 0.99, "highest_filled_orbital": {"eV": -0.05, "percent_on_the_guest": 2}, "lowest_empty_orbital": {"eV": 5.31, "percent_on_the_guest": 72}}, "-1": {"nearest_atoms_Å": {"O": [2.02, 2.04, 2.05, 2.12, 2.2, 2.27, 2.34]}, "guest_off_its_site_Å": 0.07, "largest_move_of_a_host_atom_Å": 0.06, "the_cell's_moment_μB": 2, "moment_on_the_guest_μB": 1.86, "highest_filled_orbital": {"eV": 0.36, "percent_on_the_guest": 46}, "lowest_empty_orbital": {"eV": 6.54, "percent_on_the_guest": 0}}, "-2": {"nearest_atoms_Å": {"O": [2.06, 2.09, 2.18, 2.23, 2.25, 2.31, 2.72]}, "guest_off_its_site_Å": 0.22, "largest_move_of_a_host_atom_Å": 0.25, "the_cell's_moment_μB": 3, "moment_on_the_guest_μB": 2.68, "highest_filled_orbital": {"eV": 2.89, "percent_on_the_guest": 82}, "lowest_empty_orbital": {"eV": 6.53, "percent_on_the_guest": 0}}}}}, "structure": {"host": {"relaxed_in": "r²SCAN", "relaxed_by": "our DFT code", "cell": {"a": 5.153, "b": 5.225, "c": 5.33, "beta": 99.41}, "sites": [["Zr", "4e", 0.2239, 0.0421, 0.2903], ["O", "4e", 0.0504, 0.7427, 0.5221], ["O", "4e", 0.4311, 0.167, 0.6554]], "starting_structure": "a measured one from the Crystallography Open Database"}, "defect_in_r²SCAN": {"supercell_vectors_Å": [[6.014, -5.225, -5.27], [6.014, 5.225, -5.27], [3.43, 0.0, 10.51]], "the_16_nearest_atoms_from_the_guest_by_charge_Å": {"+1": [["O", 0.96, 1.3, -0.67], ["O", 1.4, -1.1, 0.24], ["O", 0.56, 0.54, 1.81], ["O", -0.77, -1.34, -1.23], ["O", -1.6, 0.95, 0.88], ["O", -1.29, 1.07, -1.69], ["O", -1.29, -1.69, 1.29], ["Zr", 2.33, -0.49, 2.23], ["Zr", -0.58, 2.1, 2.59], ["Zr", 0.25, 2.13, -2.68], ["Zr", -2.37, 2.52, -0.44], ["Zr", -2.35, -2.64, -0.37], ["Zr", -1.94, -0.46, -3.01], ["Zr", -2.81, -0.54, 2.21], ["O", 2.0, -2.0, -2.32], ["O", 3.4, 1.05, 0.97]], "0": [["O", 1.02, 1.37, -0.71], ["O", 1.5, -1.15, 0.22], ["O", 0.64, 0.58, 1.78], ["O", -1.6, 0.99, 0.9], ["O", -0.71, -1.5, -1.39], ["O", -1.23, 0.99, -1.67], ["O", -1.19, -1.64, 1.21], ["Zr", 2.37, -0.5, 2.15], ["Zr", -0.54, 2.09, 2.57], ["Zr", 0.32, 2.09, -2.68], ["Zr", -2.31, 2.5, -0.46], ["Zr", -2.28, -2.63, -0.44], ["Zr", -2.75, -0.53, 2.17], ["Zr", -1.87, -0.5, -3.06], ["O", 1.2, -2.02, 2.88], ["O", 2.07, -2.03, -2.38]], "-1": [["O", 1.69, -1.08, 0.2], ["O", 1.17, 1.48, -0.76], ["O", 0.74, 0.66, 1.78], ["O", -1.59, 1.09, 0.94], ["O", -0.65, -1.48, -1.47], ["O", -1.09, -1.57, 1.16], ["O", -1.16, 1.04, -1.68], ["Zr", 2.45, -0.43, 2.1], ["Zr", -0.44, 2.14, 2.55], ["Zr", -2.21, 2.56, -0.47], ["Zr", -2.2, -2.57, -0.48], ["Zr", 0.43, 2.13, -2.65], ["Zr", -2.65, -0.44, 2.14], ["Zr", -1.79, -0.44, -3.09], ["O", -3.44, -1.11, 0.25], ["O", 1.29, -1.95, 2.86]], "-2": [["O", 1.73, -1.03, 0.07], ["O", 0.7, 0.74, 1.79], ["O", 1.06, 1.6, -0.91], ["O", -1.17, -1.52, 1.03], ["O", -1.71, 1.2, 0.82], ["O", -0.75, -1.4, -1.67], ["O", -1.36, 1.25, -2.0], ["Zr", 2.4, -0.37, 1.96], ["Zr", -0.51, 2.22, 2.4], ["Zr", -2.72, -0.36, 1.99], ["Zr", -2.26, -2.47, -0.64], ["Zr", -2.26, 2.62, -0.63], ["O", 1.23, -1.9, 2.71], ["Zr", 0.35, 2.19, -2.8], ["O", -3.51, -1.02, 0.1], ["Zr", -1.85, -0.34, -3.24]]}}}, "notes": {"on all the methods": ["Charges from +1 to −3 were calculated, in a supercell of 72 atoms whose images lie 9.6 Å apart. There, at one mean-value k-point, away from Γ, VASP relaxed 69 defect structures with PBEsol, and then, with r²SCAN, the best at each charge that the defect held. A relaxation stops, often at its first step in the second functional, once it is predicted to gain under 4 meV more in the first or 8 meV in the second (16 after its first step), and that gain is counted. One that runs out of steps may have up to 50 meV left. The size correction (after Kumagai and Oba) uses a static permittivity of 17 to 23 by axis. Of the structures in PBEsol, 16 began from random distortions, at charges of +1, 0, −1 and −2. Where PBEsol left other forms near the best there, the lowest few were relaxed in r²SCAN too. Last, five in PBEsol began from the best structure of a nearby charge. That stage found no clearly lower state that is counted.", "Only the nearest neighbours are listed, so longer bonds may be left out.", "Every value leaves out spin–orbit coupling, which in r²SCAN hardly changes the host's gap.", "The host was relaxed with its symmetry kept. On a coarser k-mesh that both codes took, VASP's gap with the supercell's PAW files differs from our DFT code's in HSE06 by +0.003 eV (+0.1%), and in DD-RSH-CAM by +0.014 eV (+0.2%).", "DD-RSH-CAM's share of exact exchange comes from the electronic permittivity in r²SCAN, and wasn't made self-consistent. Fitted to the screening in the random-phase approximation on r²SCAN's bands, its inverse range is 1.47 Å⁻¹.", "The search can still miss a lower structure. In 91 settled defects of a random sample, twelve further random starting structures at each charge that they held lowered the least energy at some Fermi level by over 0.1 eV in 11, in r²SCAN's first supercell. The median of those falls was 0.4 eV (17% of the gap), and the largest 1.9 eV. Counting unstable charges too, 27 of 424 states fell by over 0.1 eV. This record's values include no such further random structures.", "To scale any error here, 0.1 eV is 1.9% of this crystal's gap in HSE06. The tests and other runs of ours that the methods' notes cite mostly used earlier builds of the programs."], "on r²SCAN": ["Aligned by the mean electrostatic potential, HSE06's valence-band top lies 0.70 eV below r²SCAN's, and its conduction-band bottom 0.36 eV above r²SCAN's, whose gap is 4.15 eV with the supercell's settings. Unless it is said below, a deep level stays put while those edges move, so its depth changes by that edge's shift.", "With r²SCAN, VASP also relaxed the states that are stable or nearly so in a larger supercell, of 144 atoms whose images lie 12.5 Å apart, and corrected them likewise. That changed their energies by +0.02 eV at +1, −0.01 eV at 0, +0.01 eV at −1 and +0.08 eV at −2. The results include those changes, while the structures and the relaxation that follows a capture are the first cell's. Any other charge takes the change of the nearest one that was repeated. Counting from the valence-band top, the first cell alone gave (+1/0) at 2.16 eV; (0/−1) at 2.73 eV; (−1/−2) at 4.43 eV.", "At a charge of +1, it has 6 O at 1.75 to 2.38 Å, where Zr had 7 O at 2.05 to 2.27 Å (of which 1 O is now 2.49 Å away). At a charge of 0, with one unpaired electron and 89% of the atoms' spin on one V, it has 7 O at 1.84 to 2.36 Å, where Zr had 7 O at 2.05 to 2.27 Å. At a charge of −1, with two unpaired electrons and 96% of the atoms' spin on one V, it has 7 O at 2.01 to 2.29 Å, where Zr had 7 O at 2.05 to 2.27 Å. At a charge of −2, with three unpaired electrons and 92% of the atoms' spin on one V, it has 6 O at 2.01 to 2.30 Å, where Zr had 7 O at 2.05 to 2.27 Å (of which 1 O is now 2.72 Å away).", "Of that relaxation, 0.31 eV is the correction for the cell's size, mostly for the ions' polarisation beyond it. The motion and its forces are only those within the cell. By the forces that set off that motion, the phonons' mean energy is 68 meV, and so the Huang–Rhys factor is 12. That makes the band 0.56 eV wide at half its height in the cold, and 0.61 eV at 300 K. The two states' parabolas cross 1.1 eV up, which is the classical barrier to capture without light. Any error in HSE06's gap passes into these energies. Stiff modes rule the phonons' mean energy, so the Huang–Rhys factor is a lower bound. This isn't the light of a transition within V's own d or f shells, which wasn't calculated. The hole is taken from its band's edge, though by this method it first traps itself in this crystal, by 0.38 eV, which would lower the zero-phonon line by as much. In our tests of an earlier version of this method in GaN, emission peaks were 0.15 to 0.9 eV too low, or 4 to 26% of its gap.", "Where V has a partly filled d or f shell, its levels are less sure, since r²SCAN misplaces such a shell.", "No formation energy is given at a charge of −3, where the spin that lay lowest in PBEsol had some of its charge in a band, so that the one that was kept may be an excited state.", "O₂ is taken as no richer than at 1000 K and 1 bar, and all else is at 0 K. With the Fermi level less than 1.16 eV above the valence-band top, or less than 1.48 eV below the conduction-band bottom, its energy is below zero, so it would form until it had pushed the Fermi level back.", "HSE06 often makes so wide a gap too narrow, by a few tenths of an eV or, in the widest, by over 2 eV, so levels may lie further from one edge or both than is given, and one just inside the true gap may be missed. The edges' error also passes into the formation energies of charged states, and of those with a shallow or localised carrier.", "The chemical potentials rest on energies at 0 K in r²SCAN, by our DFT code, of the elements, the host and any competing phases, each relaxed within its symmetry and searched for lower magnetic states in small cells. Those phases were picked from lists of known and predicted crystals by earlier calculations and learned potentials' estimates, so one may have been missed. Unmeasured cells that seem to be only the host with a little of the guest weren't counted.", "The formation energy depends only on the difference between the two chemical potentials, and other pairs may give the same."], "on HSE06": ["Our DFT code then relaxed the perfect cell and seven of the defect's structures in HSE06, on the same lattice. The perfect cell's atoms moved by up to 0.01 Å, which gained 0.04 eV, and the defect's structures were given the same moves beforehand. The valence-band top and the gap of 5.29 eV are HSE06's by our DFT code for the crystal's own cell, whose atoms were relaxed likewise, but on a k-mesh and with its symmetry kept. That widened the gap by 0.08 eV.", "At each structure's end our DFT code searched for a lower electronic state, with the net spin free. The atoms were held in that search, so it can miss a state that is lower only once they have moved. At a charge of −3 it found a state 1.31 eV lower, with a net moment of 2.0 μB, which isn't counted, since a carrier is in a band or a wide orbital there, which gains too much by exchange with itself in so small a cell.", "At a charge of 0 the defect was also relaxed from the structure and spin that it has in DD-RSH-CAM, which gave no clearly lower state that it holds tightly.", "With r²SCAN, VASP also relaxed the states that are stable or nearly so in a larger supercell, of 144 atoms whose images lie 12.5 Å apart, and corrected them likewise. That changed their energies by +0.02 eV at +1, −0.01 eV at 0, +0.01 eV at −1 and +0.08 eV at −2. HSE06 wasn't run in that cell, and its energies at those charges are given the same changes. Any other charge takes the change of the nearest one that was repeated.", "At a charge of +1, it has 5 O at 1.69 to 2.03 Å, where Zr had 7 O at 2.05 to 2.27 Å (of which 2 O are now 2.51 to 2.81 Å away). At a charge of 0, with one unpaired electron and 95% of the atoms' spin on one V, it has 7 O at 1.81 to 2.41 Å, where Zr had 7 O at 2.05 to 2.27 Å. At a charge of −1, with two unpaired electrons and 92% of the atoms' spin on one V, it has 7 O at 2.02 to 2.31 Å, where Zr had 7 O at 2.05 to 2.27 Å. At a charge of −2, with three unpaired electrons and 87% of the atoms' spin on one V, it has 6 O at 2.05 to 2.31 Å, where Zr had 7 O at 2.05 to 2.27 Å (of which 1 O is now 2.72 Å away).", "The defect's own relaxation in HSE06 gained 0.20 eV at +1, 0.03 eV at 0, 0.01 eV at −1, 0.04 eV at −2 and 0.18 eV at −3.", "Of that relaxation, 0.34 eV is the correction for the cell's size, mostly for the ions' polarisation beyond it. The motion and its forces are only those within the cell. By the forces that set off that motion, the phonons' mean energy is 79 meV, and so the Huang–Rhys factor is 16. That makes the band 0.75 eV wide at half its height in the cold, and 0.78 eV at 300 K. The two states' parabolas cross 0.47 eV up, which is the classical barrier to capture without light. Any error in HSE06's gap passes into these energies. Stiff modes rule the phonons' mean energy, so the Huang–Rhys factor is a lower bound. This isn't the light of a transition within V's own d or f shells, which wasn't calculated. This hybrid's light, as it's calculated here, wasn't checked against measurement.", "Where V has a partly filled d or f shell, its levels are less sure, since its starting structures and spins come from semilocal functionals, and a hybrid too can misplace such a shell.", "HSE06 often makes so wide a gap too narrow, by a few tenths of an eV or, in the widest, by over 2 eV, so levels may lie further from one edge or both than is given, and one just inside the true gap may be missed."], "on DD-RSH-CAM": ["Our DFT code then relaxed the perfect cell and seven of the defect's structures in DD-RSH-CAM, on the same lattice. The perfect cell's atoms moved by up to 0.06 Å, which gained 0.17 eV, and the defect's structures were given the same moves beforehand. The valence-band top and the gap of 6.33 eV are DD-RSH-CAM's by our DFT code for the crystal's own cell, whose atoms were relaxed likewise, but on a k-mesh and with its symmetry kept. That widened the gap by 0.17 eV. DD-RSH-CAM's share of exact exchange falls from 100% at short range to 21% at long range, which is the inverse of the crystal's electronic permittivity, and is half way between at 0.3 Å. Where a band edge is made of d levels whose shell isn't full, DD-RSH-CAM's gap can be far too wide: by 1 to 3 eV in the monoxides from MnO to NiO (Liu et al., 2020, J. Phys.: Condens. Matter 32, 015502). In our tests it is 0.7 eV too wide in TiO₂, whose shell is empty, and in LiCoO₂, whose cobalt has no moment, it is 6.5 eV where HSE06 gives 4.2.", "At each structure's end our DFT code searched for a lower electronic state, with the net spin free. The atoms were held in that search, so it can miss a state that is lower only once they have moved. At a charge of −3 the state that counts is that search's, with two unpaired electrons, and lies 2.73 eV below the state with no net spin from which the search began, which is part of its gain on relaxing.", "At a charge of 0 the defect was also relaxed from the structure and spin that it has in HSE06, which gave no clearly lower state that it holds tightly.", "With r²SCAN, VASP also relaxed the states that are stable or nearly so in a larger supercell, of 144 atoms whose images lie 12.5 Å apart, and corrected them likewise. That changed their energies by +0.02 eV at +1, −0.01 eV at 0, +0.01 eV at −1 and +0.08 eV at −2. DD-RSH-CAM wasn't run in that cell, and its energies at those charges are given the same changes. Any other charge takes the change of the nearest one that was repeated.", "As the Fermi level rises through the gap, the defect's charge goes from +1 to 0, then −1, then −2. (+1/0) lies 1.93 eV above the valence-band top and 4.39 eV below the conduction-band bottom. (0/−1) lies 2.62 eV above the valence-band top and 3.70 eV below the conduction-band bottom. (−1/−2) lies 5.07 eV above the valence-band top and 1.25 eV below the conduction-band bottom.", "That puts (+1/0) 3.07 eV, (0/−1) 2.45 eV and (−1/−2) 0.70 eV below HSE06's conduction-band bottom.", "At a charge of +1, it has 5 O at 1.67 to 1.98 Å, where Zr had 7 O at 2.05 to 2.30 Å (of which 2 O are now 2.55 to 2.86 Å away). At a charge of 0, with one unpaired electron and 89% of the atoms' spin on one V, it has 5 O at 1.72 to 2.21 Å, where Zr had 7 O at 2.05 to 2.30 Å (of which 2 O are now 2.50 to 2.69 Å away), and lies 0.3 Å off the site. At a charge of −1, with two unpaired electrons and 93% of the atoms' spin on one V, it has 7 O at 2.02 to 2.34 Å, where Zr had 7 O at 2.05 to 2.30 Å. At a charge of −2, with three unpaired electrons and 89% of the atoms' spin on one V, it has 6 O at 2.06 to 2.31 Å, where Zr had 7 O at 2.05 to 2.30 Å (of which 1 O is now 2.72 Å away).", "The defect's own relaxation in DD-RSH-CAM gained 0.37 eV at +1, 0.13 eV at 0, 0.02 eV at −1, 0.08 eV at −2 and 3.01 eV at −3.", "At a charge of 0 the defect can capture an electron from the conduction-band bottom, which frees 3.70 eV. The atoms then move, by 3.2 amu^½ Å in mass-weighted distance, and give 1.67 eV to phonons, so the emission peaks at 2.03 eV. Of that relaxation, 0.36 eV is the correction for the cell's size, mostly for the ions' polarisation beyond it. The motion and its forces are only those within the cell. By the forces that set off that motion, the phonons' mean energy is 77 meV, and so the Huang–Rhys factor is 22. That makes the band 0.85 eV wide at half its height in the cold, and 0.89 eV at 300 K. The two states' parabolas cross 0.62 eV up, which is the classical barrier to capture without light. Any error in DD-RSH-CAM's gap passes into these energies. Stiff modes rule the phonons' mean energy, so the Huang–Rhys factor is a lower bound. This isn't the light of a transition within V's own d or f shells, which wasn't calculated. This hybrid's light, as it's calculated here, wasn't checked against measurement.", "Where V has a partly filled d or f shell, its levels are less sure, since its starting structures and spins come from semilocal functionals, and a hybrid too can misplace such a shell.", "These further numbers aren't settled. Another state at a charge of −3 isn't counted, since some of the charge is in a band. If it is counted, then by DD-RSH-CAM's own states, at +1, 0, −1, −2 and −3, (−2/−3) lies 0.04 eV below the conduction-band bottom. The energy of so spread an electron depends on the cell. At its one k-point, the perfect crystal's lowest empty level lies 0.18 eV above the conduction-band bottom, and the electron gains up to 0.39 eV by exchange with itself."]}, "run_times": ["HSE06 single point, with a search for lower states, in our DFT code (72 atoms): 295 s on 8 vCPUs (AMD EPYC).", "HSE06 relaxation, with a search for lower states, in our DFT code (72 atoms): 188 s on 8 vCPUs (AMD EPYC).", "HSE06 band edges of the host in our DFT code (12 atoms): 12 s on 16 vCPUs (AMD EPYC).", "HSE06 relaxation of the host's own cell in our DFT code (12 atoms): 41 s on 8 vCPUs (AMD EPYC).", "HSE06 band edges of the host in our DFT code (12 atoms): 31 s on 8 vCPUs (Intel Xeon).", "HSE06 relaxation, with a search for lower states, in our DFT code, 7 runs (72 atoms): 20 to 53 s each on one H200.", "DD-RSH-CAM single point, with a search for lower states, in our DFT code (72 atoms): 439 s on 8 vCPUs (AMD EPYC).", "DD-RSH-CAM relaxation, with a search for lower states, in our DFT code (72 atoms): 479 s on 8 vCPUs (AMD EPYC).", "DD-RSH-CAM band edges of the host in our DFT code (12 atoms): 20 s on 16 vCPUs (AMD EPYC).", "DD-RSH-CAM relaxation of the host's own cell in our DFT code (12 atoms): 230 s on 8 vCPUs (Intel Xeon).", "DD-RSH-CAM band edges of the host in our DFT code (12 atoms): 51 s on 8 vCPUs (AMD EPYC).", "DD-RSH-CAM relaxation, with a search for lower states, in our DFT code, 7 runs (72 atoms): 32 to 106 s each on one H200.", "HSE06 single point, with a search for lower states, in our DFT code (72 atoms): 18 s on one H200.", "DD-RSH-CAM single point, with a search for lower states, in our DFT code (72 atoms): 34 s on one H200.", "HSE06 single point of a reference in our DFT code, 2 runs (1 to 2 atoms): 21 to 41 s each on 8 vCPUs (AMD EPYC).", "r²SCAN single point, with a search for lower states, in our DFT code, 5 runs (72 atoms): 36 to 61 s each on 8 vCPUs (AMD EPYC).", "r²SCAN single point of a reference in our DFT code, 2 runs (1 to 2 atoms): 3 to 8 s each on 8 vCPUs (AMD EPYC).", "G₀W₀ of the host in our DFT code (12 atoms): 22 s on 16 vCPUs (AMD EPYC).", "G₀W₀ of a doped supercell in our DFT code (72 atoms): 41 s on 16 vCPUs (AMD EPYC)."]}